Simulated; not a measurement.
{"formula": "Zr5Sn", "space_group": "Cmmm", "property": "electric field gradients and quadrupole couplings", "method": {"name": "r²SCAN", "program": "dft", "known_error": "In our tests on 74 crystals, 83 quadrupole couplings of various elements lay typically 10% from the measured ones, and within 25% four times in five, though small ones can be far off."}, "notes": ["The gradients are for atoms at rest. Vzz is the tensor's principal value of largest size. A coupling is the size of eQVzz/h, for the isotope's tabulated quadrupole moment Q (Stone, IAEA, INDC(NDS)-0833, 2021). A site's number counts its element's sites in the structure's order.", "Spin–orbit coupling is left out, which can move the gradients at and beside Sn. In our tests it moved some heavy elements' by next to nothing, and Bi's in Bi₂Se₃ by over half."], "caution": "Some of these results are doubtful; see the notes after them.", "values": {"sites": {"Zr1": {"Vzz_1e21_V_per_m2": -9.61, "asymmetry": 0.11, "Vzz_axis": "along b", "isotope": "91Zr", "quadrupole_coupling_size_MHz": 40.9, "highest_NQR_line_MHz": 12.2}, "Zr2": {"Vzz_1e21_V_per_m2": 2.06, "asymmetry": 0.11, "Vzz_axis": "along c", "isotope": "91Zr", "quadrupole_coupling_size_MHz": 8.78, "highest_NQR_line_MHz": 2.63}, "Zr3": {"Vzz_1e21_V_per_m2": -3.06, "asymmetry": 0.57, "Vzz_axis": "along b", "isotope": "91Zr", "quadrupole_coupling_size_MHz": 13.0, "highest_NQR_line_MHz": 3.7}, "Sn": {"Vzz_1e21_V_per_m2": 2.23, "asymmetry": 0.25}}}, "structure": {"cell": {"a": 4.399, "b": 14.253, "c": 4.352}, "sites": [["Zr", "2a", 0, 0, 0], ["Zr", "4i", 0, 0.3334, 0], ["Zr", "4j", 0, 0.1683, 0.5], ["Sn", "2c", 0.5, 0, 0.5]], "relaxed_in": "r²SCAN", "starting_structure": "a calculated one from the Alexandria database"}, "ground_state": {"method": "r²SCAN", "program": "dft", "energy_above_hull_meV_per_atom": 33, "magnetic_order": "none"}, "notes_on_the_results": {"notes": ["At Sn, a coarser mesh of k-points may change the gradient by up to a quarter, or by 0.04 × 10²¹ V/m² where it is small.", "The remaining notes are on the crystal's structure and ground state.", "Learned potentials relaxed some other structures of this formula and put them higher, and DFT didn't calculate them, so one may still be lower."]}, "run_times": {"this_property": ["r²SCAN single point with electric field gradients (6 atoms, 2,940 k-points): 14 s on 16 vCPUs (AMD EPYC).", "r²SCAN single point with electric field gradients (6 atoms, 1,350 k-points): 24 s on 4 vCPUs (AMD EPYC).", "Together these used 5.3 vCPU-minutes."]}}